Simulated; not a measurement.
{"subject": "A step of wet etching: the Ge–O bond of Ge(OH)₂F–OSiH₃, attacked in water by F⁻, with 3 further water molecules", "context": "The cluster is a free molecule that stands for one site of SiGe's oxide, with no lattice to hold it. The etchant is met in ammonium fluoride and buffered HF. Clusters and etchants are crossed systematically, so this needn't be a workable etch, and one step's rate isn't a film's etch rate.", "cluster_smiles": "[OH][Ge:1]([OH])([F])[O:2][SiH3]", "etchant_smiles": "[F-:3]", "numbered_atoms": "1 is the centre, 2 leaves it, and 3 or an atom like it attacks. Protons on N, O, S and halogens are free to move, so the names are of the starting forms.", "total_charge": -1, "method": {"search": "A learned potential (OrbMol-v2), with a correction for the solvent that we fitted to DFT, searched at random for the complexes, intermediates and saddles, with protons passing directly or by way of the other molecules. It kept only paths on which the named etchant breaks the named bond, though a water may bind the centre too, and which leave the cluster's other bonds whole. So an attack by another of the molecules, on another bond or on a capping group may be faster. Most of that search ran on a quicker network that we taught to copy the potential, which then refined the lowest. All structures are closed shells, so no path by way of radicals, or of the solid's own electrons and holes, was searched.", "structures_and_vibrations": "B3LYP-D4 in PySCF, in a C-PCM continuum of water with SMD's radii (but at least 2 Å for metals), then converged the lowest candidates, followed each saddle downhill to both its ends by relaxations in short steps, and gave the vibrations, by differences of its forces. Its basis is def2-SVP on H to F, and def2-TZVP on heavier atoms without the main groups' f functions, with diffuse functions on N, chalcogens and halogens. Every structure, vibration and energy here is from DFT or beyond. ", "energies": "Final energies are single points by PySCF, in the def2-TZVPD basis with density fitting, in SMD's continuum of water at 25 °C, with SMD18's radii for Br and I and at least 2 Å for each metal. Elements past Kr have def2's scalar-relativistic core potentials, and there is no other relativity, no spin–orbit coupling and no counterpoise correction. The second continuum is C-PCM, with 1.2 times the van der Waals radii (1.32 Å for H, and at least 2.4 Å for metals) and no surface tensions. The values in a vacuum are on the same structures. There most ions with two or more negative charges don't bind their last electrons, which only the basis holds in. CCSD(T) is a composite estimate of its basis limit in a vacuum, with ωB97M-V's solvation energy added: Hartree–Fock in quadruple zeta, MP2's correlation extrapolated from triple and quadruple zeta (both by PySCF), and Psi4's DLPNO-CCSD(T) less its local MP2 in triple zeta, with its normal cut-offs, but for a tight one on pairs and looser ones on triples. The bases are jun-cc-pV(n+d)Z for H, B to F and Al to Cl, cc-pwCVnZ for the d block, and aug-cc-pwCVnZ less its highest diffuse shell for the heavier p block, with core potentials from Cu on. The d block's outer cores and the heavier p block's d shells are correlated, and other cores are frozen. On 14 small reactions of ours, the local approximation was 0.014 eV (0.6% of their mean size) from canonical CCSD(T) on average, and at most 0.04 eV (3%), and bound every complex a little too weakly.", "charges_and_bond_orders": "Charges, Wiberg's bond orders (both in intrinsic atomic orbitals) and frontier levels are ωB97M-V's in SMD. Atoms are numbered by their lines in that point's own structure, and angles are in degrees.", "free_energies": "A free energy adds to each method's energy the zero-point and thermal terms of a rigid rotor and harmonic oscillator, with Grimme's free-rotor entropy for soft modes, at 1 mol/L. Each state is the lowest arrangement that was found for it, with no symmetry number or entropy of conformers, so values are for one bond. Changes of conformer and of hydrogen bonds, the moves of protons away from an intermediate's centre or within the reactants' and products' complexes, and a metal's uptake of water are all taken to be fast.", "barriers_and_rates": "The barrier is the largest rise in free energy along the path, from the separate reactants, their complex, or any intermediate that is reached before that rise's top. B3LYP-D4, with estimated thermal terms, judges which minima off the path are so reached. But where such a minimum seemed deep enough to raise the barrier, and its way in lay within about 30 kJ/mol of that top, ωB97M-V at 25 °C settles it for all methods. Every method's barrier is along the path that is lowest by ωB97M-V, which needn't be its own lowest. Rates are Eyring's, with no tunnelling or recrossing. The continuum is that of pure water at 25 °C at every temperature, which is a rough stand-in for a hot or concentrated bath, and its own entropy is counted in the energy. Bringing molecules together costs a gas's entropy here, so a barrier from the separate reactants probably grows too fast with temperature, by roughly 15 kJ/mol in 100 K, and these rates give no reliable activation energy."}, "known_errors": "These calculations missed their check against measurements, in every method. On 31 measured rates of molecules in water, ωB97M-V's barriers are 13 kJ/mol (17%) off on average, which is over a hundredfold in rate. It orders 49 of 53 clearly different pairs of molecules' rates rightly, but its differences are about as far off as the measured ones are large. Against 19 etch rates of Si, Ge and their compounds, each taken as one site's barrier, it's 27 kJ/mol (30%) off, and orders only 16 of 21 clear pairs rightly, so it doesn't predict selectivities. Its 22 activation energies are 30 kJ/mol (51%) too low on average. No molecule tested an oxidation, fluoride's attack on Si, or any bond of Si or Ge but Si–O, and nothing tested HfO₂, ZrO₂, a low-k film or any III–V compound but AlN. In our own tests, three new searches in place of the one, with an earlier and less thorough way of following them up, moved 102 barriers by 4 kJ/mol (6%) on average, 13 of them by over 10, and by at most 26. Converging and vibrating the structures again in a triple-zeta basis on every atom moved 21 smaller cases' barriers by 1.2 kJ/mol (1.4%) on average, and by at most 4. The forces leave out the grid's response. Adding it, on a finer grid, moved 34 structures' free energies by 0.3 kJ/mol on average (0.4% of a typical barrier), and by at most 3.", "separate_reactants": {"about": "The zero of every level is the cluster alone at 1 mol/L, and the etchant together with its waters at 1 mol/L, each in the continuum.", "cluster": {"centre": "Ge2", "centre's_charge": 1.88, "centre's_neighbours": [{"atoms": "Ge2–O5", "group": "O(Si), which leaves", "length_ang": 1.743, "bond_order": 0.77, "charge": -0.97, "hydrogen_bonds_accepted": 0}, {"atoms": "Ge2–O1", "group": "OH", "length_ang": 1.756, "bond_order": 0.81, "charge": -0.85, "hydrogen_bonds_accepted": 0, "angle_from_the_leaving_atom": 109}, {"atoms": "Ge2–O3", "group": "OH", "length_ang": 1.758, "bond_order": 0.81, "charge": -0.85, "hydrogen_bonds_accepted": 0, "angle_from_the_leaving_atom": 114}, {"atoms": "Ge2–F4", "group": "F", "length_ang": 1.76, "bond_order": 0.62, "charge": -0.57, "hydrogen_bonds_accepted": 0, "angle_from_the_leaving_atom": 105}], "highest_filled_eV": -11.279, "lowest_empty_eV": 0.424, "imaginary_modes_counted_as_real_per_cm": ["40i", "33i"]}, "etchant_with_its_waters": {"molecules": "F⁻ + 3 H₂O", "highest_filled_eV": -11.043, "imaginary_modes_counted_as_real_per_cm": ["44i"]}}, "mechanism": "associative: the centre takes a new group, and the bond breaks afterwards", "lowest_path_found": [{"point": "the reactants' complex", "molecules": "GeSiH₅O₃F + F⁻ + 3 H₂O", "free_energy_at_25_C_kJ_per_mol": {"ωB97M-V": 14.8, "PBE0-D3(BJ)": 8.9, "r²SCAN-D4": 1.6, "LC-ωPBE-D3(BJ)": 20.0, "ωB97M-V in C-PCM": 5.1}, "energy_without_thermal_terms_by_ωB97M-V_kJ_per_mol": -65.0, "centre": "Ge2", "centre's_charge": 1.82, "centre's_neighbours": [{"atoms": "Ge2–O5", "group": "O(Si), which leaves", "length_ang": 1.753, "bond_order": 0.77, "charge": -0.97, "hydrogen_bonds_accepted": 0}, {"atoms": "Ge2–O1", "group": "OH", "length_ang": 1.749, "bond_order": 0.84, "charge": -0.89, "hydrogen_bonds_accepted": 0, "angle_from_the_leaving_atom": 107}, {"atoms": "Ge2–O3", "group": "OH", "length_ang": 1.745, "bond_order": 0.85, "charge": -0.9, "hydrogen_bonds_accepted": 0, "angle_from_the_leaving_atom": 109}, {"atoms": "Ge2–F4", "group": "F", "length_ang": 1.78, "bond_order": 0.58, "charge": -0.58, "hydrogen_bonds_accepted": 1, "angle_from_the_leaving_atom": 105}]}, {"point": "saddle 1", "what": "Between the two ends of its descents, Ge2–F7 forms.", "unstable_mode_per_cm": "86i", "that_mode_mostly_changes": ["Ge2–F7"], "free_energy_at_25_C_kJ_per_mol": {"ωB97M-V": 22.7, "PBE0-D3(BJ)": 24.5, "r²SCAN-D4": 13.6, "LC-ωPBE-D3(BJ)": 30.1, "ωB97M-V in C-PCM": 13.0}, "energy_without_thermal_terms_by_ωB97M-V_kJ_per_mol": -58.8, "centre": "Ge2", "centre's_charge": 1.82, "centre's_neighbours": [{"atoms": "Ge2–O5", "group": "O(Si), which leaves", "length_ang": 1.759, "bond_order": 0.75, "charge": -0.97, "hydrogen_bonds_accepted": 0}, {"atoms": "Ge2–O1", "group": "OH", "length_ang": 1.764, "bond_order": 0.8, "charge": -0.88, "hydrogen_bonds_accepted": 0, "angle_from_the_leaving_atom": 116}, {"atoms": "Ge2–O3", "group": "OH", "length_ang": 1.753, "bond_order": 0.82, "charge": -0.87, "hydrogen_bonds_accepted": 1, "angle_from_the_leaving_atom": 113}, {"atoms": "Ge2–F4", "group": "F", "length_ang": 1.771, "bond_order": 0.6, "charge": -0.59, "hydrogen_bonds_accepted": 0, "angle_from_the_leaving_atom": 103}, {"atoms": "Ge2–F7", "group": "F", "length_ang": 2.743, "bond_order": 0.07, "charge": -0.7, "hydrogen_bonds_accepted": 3, "angle_from_the_leaving_atom": 82}]}, {"point": "intermediate 1", "what": "an adduct", "molecules": "GeSiH₅O₃F₂⁻ + 3 H₂O", "free_energy_at_25_C_kJ_per_mol": {"ωB97M-V": -23.6, "PBE0-D3(BJ)": -16.3, "r²SCAN-D4": -30.2, "LC-ωPBE-D3(BJ)": -12.0, "ωB97M-V in C-PCM": -32.4}, "energy_without_thermal_terms_by_ωB97M-V_kJ_per_mol": -108.1, "centre": "Ge2", "centre's_charge": 1.8, "centre's_neighbours": [{"atoms": "Ge2–O5", "group": "O(Si), which leaves", "length_ang": 1.789, "bond_order": 0.7, "charge": -0.98, "hydrogen_bonds_accepted": 0}, {"atoms": "Ge2–O1", "group": "OH", "length_ang": 1.804, "bond_order": 0.71, "charge": -0.84, "hydrogen_bonds_accepted": 1, "angle_from_the_leaving_atom": 119}, {"atoms": "Ge2–O3", "group": "OH", "length_ang": 1.803, "bond_order": 0.71, "charge": -0.85, "hydrogen_bonds_accepted": 1, "angle_from_the_leaving_atom": 119}, {"atoms": "Ge2–F4", "group": "F", "length_ang": 1.855, "bond_order": 0.48, "charge": -0.64, "hydrogen_bonds_accepted": 0, "angle_from_the_leaving_atom": 92}, {"atoms": "Ge2–F7", "group": "F", "length_ang": 1.861, "bond_order": 0.47, "charge": -0.62, "hydrogen_bonds_accepted": 1, "angle_from_the_leaving_atom": 90}]}, {"point": "saddle 2", "what": "Between the two ends of its descents, Ge2–O10 forms.", "unstable_mode_per_cm": "88i", "that_mode_mostly_changes": ["Ge2–O10"], "free_energy_at_25_C_kJ_per_mol": {"ωB97M-V": 1.2, "PBE0-D3(BJ)": 13.5, "r²SCAN-D4": -6.1, "LC-ωPBE-D3(BJ)": 16.3, "ωB97M-V in C-PCM": -11.7}, "energy_without_thermal_terms_by_ωB97M-V_kJ_per_mol": -81.5, "centre": "Ge2", "centre's_charge": 1.78, "centre's_neighbours": [{"atoms": "Ge2–O5", "group": "O(Si), which leaves", "length_ang": 1.809, "bond_order": 0.65, "charge": -1.0, "hydrogen_bonds_accepted": 0}, {"atoms": "Ge2–O1", "group": "OH", "length_ang": 1.828, "bond_order": 0.67, "charge": -0.85, "hydrogen_bonds_accepted": 1, "angle_from_the_leaving_atom": 103}, {"atoms": "Ge2–O3", "group": "OH", "length_ang": 1.828, "bond_order": 0.67, "charge": -0.85, "hydrogen_bonds_accepted": 1, "angle_from_the_leaving_atom": 103}, {"atoms": "Ge2–F4", "group": "F", "length_ang": 1.86, "bond_order": 0.48, "charge": -0.64, "hydrogen_bonds_accepted": 0, "angle_from_the_leaving_atom": 96}, {"atoms": "Ge2–F7", "group": "F", "length_ang": 1.822, "bond_order": 0.52, "charge": -0.63, "hydrogen_bonds_accepted": 0, "angle_from_the_leaving_atom": 96}, {"atoms": "Ge2–O10", "group": "OH₂", "length_ang": 2.715, "bond_order": 0.11, "charge": -0.79, "hydrogen_bonds_accepted": 0, "angle_from_the_leaving_atom": 180}]}, {"point": "intermediate 2", "what": "an adduct", "molecules": "GeSiH₇O₄F₂⁻ + 2 H₂O", "free_energy_at_25_C_kJ_per_mol": {"ωB97M-V": -4.1, "PBE0-D3(BJ)": 8.2, "r²SCAN-D4": -13.2, "LC-ωPBE-D3(BJ)": 9.8, "ωB97M-V in C-PCM": -11.4}, "energy_without_thermal_terms_by_ωB97M-V_kJ_per_mol": -89.3, "centre": "Ge2", "centre's_charge": 1.75, "centre's_neighbours": [{"atoms": "Ge2–O5", "group": "O(Si), which leaves", "length_ang": 1.844, "bond_order": 0.6, "charge": -1.01, "hydrogen_bonds_accepted": 0}, {"atoms": "Ge2–O1", "group": "OH", "length_ang": 1.842, "bond_order": 0.65, "charge": -0.93, "hydrogen_bonds_accepted": 0, "angle_from_the_leaving_atom": 94}, {"atoms": "Ge2–O3", "group": "OH", "length_ang": 1.859, "bond_order": 0.6, "charge": -0.87, "hydrogen_bonds_accepted": 1, "angle_from_the_leaving_atom": 90}, {"atoms": "Ge2–F4", "group": "F", "length_ang": 1.857, "bond_order": 0.49, "charge": -0.65, "hydrogen_bonds_accepted": 0, "angle_from_the_leaving_atom": 173}, {"atoms": "Ge2–F7", "group": "F", "length_ang": 1.86, "bond_order": 0.48, "charge": -0.64, "hydrogen_bonds_accepted": 0, "angle_from_the_leaving_atom": 91}, {"atoms": "Ge2–O10", "group": "OH₂", "length_ang": 2.126, "bond_order": 0.32, "charge": -0.7, "hydrogen_bonds_accepted": 0, "angle_from_the_leaving_atom": 89}]}, {"point": "saddle 3", "what": "Between the two ends of its descents, H19 moves from O10 to O9 and H21 moves from O9 to O5.", "unstable_mode_per_cm": "599i", "that_mode_mostly_changes": ["O5–H21", "O9–H21"], "free_energy_at_25_C_kJ_per_mol": {"ωB97M-V": 31.9, "PBE0-D3(BJ)": 37.8, "r²SCAN-D4": 12.0, "LC-ωPBE-D3(BJ)": 43.0, "ωB97M-V in C-PCM": 24.4}, "energy_without_thermal_terms_by_ωB97M-V_kJ_per_mol": -50.1, "centre": "Ge2", "centre's_charge": 1.74, "centre's_neighbours": [{"atoms": "Ge2–O5", "group": "O(Si), which leaves", "length_ang": 1.992, "bond_order": 0.41, "charge": -0.92, "hydrogen_bonds_accepted": 1}, {"atoms": "Ge2–O1", "group": "OH", "length_ang": 1.86, "bond_order": 0.63, "charge": -0.93, "hydrogen_bonds_accepted": 0, "angle_from_the_leaving_atom": 92}, {"atoms": "Ge2–O3", "group": "OH", "length_ang": 1.877, "bond_order": 0.59, "charge": -0.87, "hydrogen_bonds_accepted": 1, "angle_from_the_leaving_atom": 86}, {"atoms": "Ge2–F4", "group": "F", "length_ang": 1.861, "bond_order": 0.49, "charge": -0.65, "hydrogen_bonds_accepted": 0, "angle_from_the_leaving_atom": 174}, {"atoms": "Ge2–F7", "group": "F", "length_ang": 1.872, "bond_order": 0.47, "charge": -0.64, "hydrogen_bonds_accepted": 0, "angle_from_the_leaving_atom": 86}, {"atoms": "Ge2–O10", "group": "OH", "length_ang": 1.893, "bond_order": 0.56, "charge": -0.88, "hydrogen_bonds_accepted": 1, "angle_from_the_leaving_atom": 90}], "other_changing_bonds": [{"atoms": "O5–H21", "length_ang": 1.243, "bond_order": 0.38}, {"atoms": "O9–H21", "length_ang": 1.177, "bond_order": 0.45}, {"atoms": "O10–H19", "length_ang": 1.644, "bond_order": 0.15}]}, {"point": "intermediate 3", "what": "an adduct", "molecules": "GeSiH₇O₄F₂⁻ + 2 H₂O", "free_energy_at_25_C_kJ_per_mol": {"ωB97M-V": 14.4, "PBE0-D3(BJ)": 26.3, "r²SCAN-D4": 6.0, "LC-ωPBE-D3(BJ)": 28.0, "ωB97M-V in C-PCM": 5.2}, "energy_without_thermal_terms_by_ωB97M-V_kJ_per_mol": -70.1, "centre": "Ge2", "centre's_charge": 1.75, "centre's_neighbours": [{"atoms": "Ge2–O5", "group": "OH(Si), which leaves", "length_ang": 2.16, "bond_order": 0.28, "charge": -0.85, "hydrogen_bonds_accepted": 0}, {"atoms": "Ge2–O1", "group": "OH", "length_ang": 1.852, "bond_order": 0.63, "charge": -0.9, "hydrogen_bonds_accepted": 0, "angle_from_the_leaving_atom": 83}, {"atoms": "Ge2–O3", "group": "OH", "length_ang": 1.862, "bond_order": 0.59, "charge": -0.87, "hydrogen_bonds_accepted": 1, "angle_from_the_leaving_atom": 89}, {"atoms": "Ge2–F4", "group": "F", "length_ang": 1.842, "bond_order": 0.51, "charge": -0.65, "hydrogen_bonds_accepted": 0, "angle_from_the_leaving_atom": 175}, {"atoms": "Ge2–F7", "group": "F", "length_ang": 1.868, "bond_order": 0.48, "charge": -0.65, "hydrogen_bonds_accepted": 0, "angle_from_the_leaving_atom": 85}, {"atoms": "Ge2–O10", "group": "OH", "length_ang": 1.838, "bond_order": 0.66, "charge": -0.92, "hydrogen_bonds_accepted": 0, "angle_from_the_leaving_atom": 87}]}, {"point": "saddle 4", "what": "Between the two ends of its descents, Ge2–O5 breaks.", "unstable_mode_per_cm": "53i", "that_mode_mostly_changes": ["Ge2–O5"], "free_energy_at_25_C_kJ_per_mol": {"ωB97M-V": 17.0, "PBE0-D3(BJ)": 29.8, "r²SCAN-D4": 9.7, "LC-ωPBE-D3(BJ)": 33.2, "ωB97M-V in C-PCM": 9.0}, "energy_without_thermal_terms_by_ωB97M-V_kJ_per_mol": -69.2, "centre": "Ge2", "centre's_charge": 1.77, "centre's_neighbours": [{"atoms": "Ge2–O5", "group": "OH(Si), which leaves", "length_ang": 2.553, "bond_order": 0.13, "charge": -0.88, "hydrogen_bonds_accepted": 0}, {"atoms": "Ge2–O1", "group": "OH", "length_ang": 1.818, "bond_order": 0.69, "charge": -0.91, "hydrogen_bonds_accepted": 0, "angle_from_the_leaving_atom": 179}, {"atoms": "Ge2–O3", "group": "OH", "length_ang": 1.824, "bond_order": 0.68, "charge": -0.88, "hydrogen_bonds_accepted": 0, "angle_from_the_leaving_atom": 78}, {"atoms": "Ge2–F4", "group": "F", "length_ang": 1.857, "bond_order": 0.47, "charge": -0.61, "hydrogen_bonds_accepted": 1, "angle_from_the_leaving_atom": 83}, {"atoms": "Ge2–F7", "group": "F", "length_ang": 1.858, "bond_order": 0.49, "charge": -0.65, "hydrogen_bonds_accepted": 0, "angle_from_the_leaving_atom": 83}, {"atoms": "Ge2–O10", "group": "OH", "length_ang": 1.832, "bond_order": 0.67, "charge": -0.85, "hydrogen_bonds_accepted": 1, "angle_from_the_leaving_atom": 80}]}, {"point": "the products' complex", "molecules": "GeH₃O₃F₂⁻ + SiH₄O + 2 H₂O", "free_energy_at_25_C_kJ_per_mol": {"ωB97M-V": -13.1, "PBE0-D3(BJ)": -9.5, "r²SCAN-D4": -22.9, "LC-ωPBE-D3(BJ)": -2.3, "ωB97M-V in C-PCM": -21.0}, "energy_without_thermal_terms_by_ωB97M-V_kJ_per_mol": -97.6, "centre": "Ge2", "centre's_charge": 1.79, "centre's_neighbours": [{"atoms": "Ge2–O5", "group": "OH(Si), which leaves", "length_ang": 4.03, "bond_order": 0, "charge": -0.92, "hydrogen_bonds_accepted": 1}, {"atoms": "Ge2–O1", "group": "OH", "length_ang": 1.812, "bond_order": 0.69, "charge": -0.85, "hydrogen_bonds_accepted": 1}, {"atoms": "Ge2–O3", "group": "OH", "length_ang": 1.8, "bond_order": 0.73, "charge": -0.89, "hydrogen_bonds_accepted": 0}, {"atoms": "Ge2–F4", "group": "F", "length_ang": 1.848, "bond_order": 0.49, "charge": -0.65, "hydrogen_bonds_accepted": 0}, {"atoms": "Ge2–F7", "group": "F", "length_ang": 1.889, "bond_order": 0.44, "charge": -0.63, "hydrogen_bonds_accepted": 1}, {"atoms": "Ge2–O10", "group": "OH", "length_ang": 1.786, "bond_order": 0.75, "charge": -0.89, "hydrogen_bonds_accepted": 0}]}], "barrier": {"at_25_C_kJ_per_mol": {"ωB97M-V": 55.5, "PBE0-D3(BJ)": 54.1, "r²SCAN-D4": 42.2, "LC-ωPBE-D3(BJ)": 55.0, "ωB97M-V in C-PCM": 56.8}, "range_over_the_methods_kJ_per_mol": 14.6, "that_range_as_percent_of_ωB97M-V's_barrier": 26, "by_ωB97M-V_it_runs": "from intermediate 1 to saddle 3", "its_parts_by_ωB97M-V_kJ_per_mol": {"energy_in_a_vacuum": 94.2, "the_continuum": -36.2, "zero_point_energy": -9.9, "thermal_enthalpy": -5.3, "minus_T_times_entropy": 12.7}, "the_same_rise_by_the_structures'_B3LYP-D4_kJ_per_mol": 50.2}, "rates": [{"celsius": 25, "barrier_by_ωB97M-V_kJ_per_mol": 55.5, "log10_of_the_rate_per_second_with_1_mol_per_L_of_etchant": {"ωB97M-V": 3.1, "PBE0-D3(BJ)": 3.3, "r²SCAN-D4": 5.4, "LC-ωPBE-D3(BJ)": 3.2, "ωB97M-V in C-PCM": 2.8}, "log10_of_the_dilute_rate_constant_from_the_separate_reactants_by_ωB97M-V_L_per_mol_s": 7.2}, {"celsius": 80, "barrier_by_ωB97M-V_kJ_per_mol": 57.3, "log10_of_the_rate_per_second_with_1_mol_per_L_of_etchant": {"ωB97M-V": 4.4, "PBE0-D3(BJ)": 4.6, "r²SCAN-D4": 6.4, "LC-ωPBE-D3(BJ)": 4.5, "ωB97M-V in C-PCM": 4.2}}], "net_reaction": {"about": "That bond's reaction with the neutral reagent, between separate molecules in the continuum with no explicit water, each at 1 mol/L but for water, which is pure. Against eight measured equilibria, ωB97M-V's net reactions are 28 kJ/mol (109%) too favourable for the four in which HF replaces a borate's OH, and 6 (47%) off on average for the rest. Against the NBS tables (Wagman et al., J. Phys. Chem. Ref. Data 11, Suppl. 2, 1982), ωB97M-V in SMD hydrates a lone HF 14 kJ/mol (43%) too weakly, and a water 4 kJ/mol (16%) too strongly, which by itself makes the side with HF too high.", "smiles": "F + [OH][Ge]([OH])([F])[O][SiH3] >> O[SiH3] + [OH][Ge]([OH])([F])[F]", "free_energy_at_25_C_kJ_per_mol": {"ωB97M-V": -17.1, "PBE0-D3(BJ)": -16.2, "r²SCAN-D4": -21.1, "LC-ωPBE-D3(BJ)": -15.0, "CCSD(T)": -12.5, "ωB97M-V in C-PCM": -11.9}, "energy_without_thermal_terms_by_ωB97M-V_kJ_per_mol": -13.1}, "other_saddles_or_held_points": {"about": "These are the structures' own B3LYP-D4 energies, with no thermal terms, above the reactants' complex. None is on the paths above.", "list": [{"between": ["the reactants' complex", "an adduct"], "is_a_saddle": true, "energy_kJ_per_mol": 34.5, "changing_bonds_ang": ["Ge–O 2.39"]}, {"between": ["intermediate 3", "an adduct"], "is_a_saddle": true, "energy_kJ_per_mol": 36.7, "changing_bonds_ang": ["O–H 1.32", "O–H 1.12"]}, {"between": ["intermediate 2", "an adduct"], "is_a_saddle": true, "energy_kJ_per_mol": 44.8, "changing_bonds_ang": ["O–H 1.56", "O–H 1.08", "O–H 1.39", "O–H 1.02"]}, {"between": ["an adduct", "an adduct"], "is_a_saddle": true, "energy_kJ_per_mol": 46.6, "changing_bonds_ang": ["Ge–F 2.19", "F–H 1.19", "O–H 1.16"]}]}, "starts_in_the_search": 9969, "series": ["Ge–OSiH₃, with OH or F on the centre, in which what changes is the number of F groups on the centre", "Ge(OH)₂F–OSiH₃ with each etchant"], "structures_ang": {"the separate cluster": ["O -0.633 0.822 -1.717", "Ge 0.634 -0.098 -0.923", "O 2.183 0.728 -1.031", "F 0.801 -1.667 -1.704", "O 0.139 -0.452 0.711", "Si -1.137 -0.211 1.744", "H -0.406 1.087 -2.625", "H 2.908 0.235 -0.610", "H -2.384 -0.746 1.149", "H -0.810 -0.936 2.991", "H -1.296 1.237 2.016"], "the reactants' complex": ["O -1.672 0.267 0.897", "Ge -0.270 -0.777 0.821", "O 1.300 -0.104 0.461", "F -0.615 -2.024 -0.402", "O -0.192 -1.635 2.348", "Si 0.966 -2.360 3.284", "F 1.507 0.965 -1.790", "O -2.031 1.518 -1.409", "O -0.515 -0.325 -2.853", "O 0.189 3.175 -1.399", "H -1.832 0.761 0.032", "H 1.379 0.332 -0.462", "H 1.796 -1.332 3.955", "H 0.253 -3.173 4.295", "H 1.835 -3.227 2.452", "H -1.336 2.219 -1.376", "H -1.631 0.840 -2.005", "H -0.598 -1.117 -2.297", "H 0.294 0.135 -2.501", "H 0.758 2.366 -1.535", "H 0.416 3.497 -0.514"], "saddle 1": ["O 1.671 0.010 -2.180", "Ge 0.023 0.498 -1.784", "O -1.181 -0.765 -1.611", "F -0.437 1.296 -3.297", "O -0.141 1.789 -0.601", "Si 0.770 2.435 0.623", "F 1.392 -0.672 0.285", "O 0.524 -3.009 -0.637", "O -2.414 -0.771 0.735", "O -0.206 -1.008 2.270", "H 1.995 -0.376 -1.330", "H -1.653 -0.823 1.376", "H 0.418 3.874 0.682", "H 0.433 1.807 1.919", "H 2.218 2.295 0.347", "H 0.925 -2.199 -0.235", "H 0.456 -0.844 1.535", "H -1.660 -0.732 -0.728", "H -2.842 0.080 0.917", "H -0.096 -0.262 2.879", "H -0.196 -2.624 -1.166"], "intermediate 1": ["O -1.159 0.358 0.900", "Ge 0.155 0.690 -0.290", "O 1.264 -0.609 -0.868", "F -1.047 0.309 -1.652", "O 0.384 2.361 -0.887", "Si -0.236 3.132 -2.208", "F 1.347 1.024 1.098", "O 0.874 -2.827 0.864", "O 1.581 -1.054 2.942", "O -1.878 -2.319 0.966", "H -0.836 0.509 1.803", "H 0.935 -0.958 -1.713", "H 0.148 2.454 -3.471", "H -1.714 3.241 -2.143", "H 0.345 4.497 -2.202", "H -0.109 -2.775 0.898", "H 1.109 -2.126 0.219", "H 1.342 -1.765 2.306", "H -2.346 -2.542 0.147", "H -1.710 -1.349 0.906", "H 1.551 -0.251 2.385"], "saddle 2": ["O 0.024 -1.417 1.111", "Ge -0.487 0.025 0.112", "O -0.168 1.505 -0.913", "F -0.366 1.090 1.633", "O -2.292 -0.097 0.108", "Si -3.429 0.577 1.079", "F -0.240 -0.993 -1.379", "O 2.342 -2.628 0.387", "O 2.093 1.489 -2.415", "O 2.222 0.198 0.112", "H 0.117 -1.144 2.037", "H -0.112 2.281 -0.334", "H -3.296 0.121 2.487", "H -3.365 2.061 1.060", "H -4.757 0.153 0.568", "H 1.439 -2.315 0.645", "H 2.213 -3.113 -0.442", "H 1.200 1.525 -1.988", "H 2.399 0.542 -0.788", "H 2.476 -0.746 0.088", "H 1.988 0.886 -3.167"], "intermediate 2": ["O -2.274 -0.287 1.991", "Ge -0.559 -0.003 1.381", "O -0.791 1.672 0.609", "F -0.022 0.801 2.966", "O -0.874 -0.795 -0.254", "Si -0.575 -2.310 -0.780", "F 0.101 -1.603 2.063", "O -0.267 2.078 -1.978", "O 1.969 0.584 -1.716", "O 1.491 0.203 0.855", "H -2.357 0.056 2.893", "H -0.504 2.362 1.225", "H 0.868 -2.668 -0.713", "H -1.340 -3.345 -0.033", "H -0.992 -2.380 -2.207", "H -0.487 1.983 -1.008", "H -0.095 3.022 -2.111", "H 1.172 1.137 -1.937", "H 1.674 0.293 -0.132", "H 1.973 -0.586 1.150", "H 1.890 -0.213 -2.263"], "saddle 3": ["O 1.017 -1.255 2.209", "Ge 0.032 0.078 1.364", "O -0.960 1.389 0.458", "F -0.097 1.097 2.916", "O -0.039 -0.958 -0.336", "Si -1.085 -2.181 -0.713", "F -1.540 -0.830 1.822", "O -0.450 2.112 -2.056", "O 1.459 0.326 -1.698", "O 1.651 0.890 0.811", "H 0.407 -1.856 2.658", "H -1.114 2.127 1.066", "H -0.999 -3.286 0.271", "H -2.488 -1.712 -0.812", "H -0.669 -2.695 -2.044", "H -0.681 1.918 -1.101", "H -0.182 3.043 -2.074", "H 0.845 1.053 -2.021", "H 1.797 0.689 -0.814", "H 2.391 0.451 1.257", "H 0.704 -0.400 -1.162"], "intermediate 3": ["O -1.569 -0.853 1.742", "Ge -0.029 0.163 1.581", "O -0.946 1.459 0.607", "F -0.226 1.013 3.203", "O 0.211 -0.987 -0.232", "Si -0.912 -2.115 -0.757", "F 0.941 -1.205 2.402", "O -0.080 2.340 -1.761", "O 1.521 0.209 -2.137", "O 1.544 1.000 1.127", "H -1.410 -1.575 2.368", "H -1.894 1.258 0.596", "H -0.997 -3.228 0.208", "H -2.239 -1.511 -1.005", "H -0.381 -2.628 -2.046", "H -0.413 2.046 -0.866", "H 0.353 3.192 -1.605", "H 1.026 1.070 -2.072", "H 2.434 0.417 -1.885", "H 2.282 0.480 1.475", "H 0.784 -0.544 -0.943"], "saddle 4": ["O 0.013 1.531 2.974", "Ge 0.094 0.351 1.593", "O -1.495 -0.536 1.698", "F -0.696 1.448 0.320", "O 0.253 -1.267 -0.375", "Si -1.120 -1.976 -0.982", "F 0.937 -1.037 2.496", "O -0.427 1.669 -2.357", "O 1.929 0.298 -1.785", "O 1.712 0.848 0.892", "H -0.809 1.409 3.473", "H -1.369 -1.330 2.240", "H -1.568 -3.009 -0.024", "H -2.206 -1.000 -1.230", "H -0.779 -2.627 -2.275", "H -0.585 1.633 -1.387", "H -0.374 2.613 -2.569", "H 2.005 0.635 -0.860", "H 1.202 0.843 -2.164", "H 2.406 0.335 1.334", "H 0.877 -0.829 -1.014"], "the products' complex": ["O 1.784 0.339 1.668", "Ge 2.107 -0.649 0.183", "O 3.748 -0.699 -0.553", "F 2.573 -2.109 1.216", "O -1.487 -0.209 -1.586", "Si -2.852 -0.895 -0.949", "F 1.729 0.897 -0.836", "O -0.789 1.302 1.971", "O -0.658 2.135 -0.664", "O 0.758 -1.569 -0.540", "H 1.990 -0.191 2.454", "H 3.834 0.025 -1.193", "H -2.801 -0.901 0.537", "H -4.073 -0.164 -1.376", "H -2.902 -2.286 -1.453", "H 0.118 0.917 1.901", "H -1.384 0.536 1.986", "H 0.095 -1.005 -0.995", "H 0.275 1.847 -0.781", "H -1.251 0.720 -1.287", "H -0.815 1.959 0.295"]}, "run_times": ["search by a learned potential (OrbMol-v2) plus a model of solvation, 3 runs (10 to 21 atoms): 71 to 1,436 s each on 16 vCPUs (AMD EPYC, Intel Xeon).", "convergence of saddles, with the descents to their ends, by B3LYP-D4 in C-PCM water, in PySCF, 8 runs (21 atoms): 188 to 480 s each on 8 vCPUs (AMD EPYC).", "relaxation of the lowest candidates by B3LYP-D4 in C-PCM water, in PySCF, 5 runs (21 atoms): 257 to 377 s each on 8 vCPUs (AMD EPYC, Intel Xeon).", "vibrations by B3LYP-D4 in C-PCM water, in PySCF, 9 runs (21 atoms): 385 to 562 s each on 16 vCPUs (AMD EPYC, Intel Xeon).", "def2-TZVPD single points in PySCF, in four functionals in SMD water, and in ωB97M-V also in C-PCM and a vacuum, 18 runs (2 to 21 atoms): 11 to 1,101 s each on 4 vCPUs (AMD EPYC, Intel Xeon).", "relaxation of the lowest candidates by B3LYP-D4 in C-PCM water, in PySCF, 5 runs (2 to 11 atoms): 12 to 158 s each on 4 vCPUs (AMD EPYC, Intel Xeon).", "vibrations by B3LYP-D4 in C-PCM water, in PySCF, 5 runs (2 to 11 atoms): 7 to 219 s each on 4 vCPUs (AMD EPYC, Intel Xeon).", "search by a learned potential (OrbMol-v2) plus a model of solvation, 3 runs (2 to 7 atoms): 11 to 128 s each on 4 vCPUs (AMD EPYC)."]}